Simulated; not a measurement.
{"material": "TaRu on AlP(001)", "family": "metallic compounds on III–V and II–VI semiconductors", "design": {"semiconductor": "AlP", "face": "(001)", "contact": "TaRu"}, "name": "TaRu on AlP(001)", "semiconductor": "AlP", "semiconductor_face": "(001)", "contact": "TaRu", "contact_structure": "relaxed from COD 1523017", "contact_space_group": "P4/mmm", "spin": "none, so any magnetic order is left out", "terminating_element": null, "segregated_element": null, "method": "Periodic cells of alternating semiconductor and contact, each with two interfaces and its own orientation of the contact, which takes the strain. The learned potential PET-MAD chose each cell's endings and arrangement. Our DFT code then relaxed all but the semiconductor's middle in r²SCAN (PAW, 480 eV). A barrier joins r²SCAN's Fermi level to the bulk's HSE06 band edges through the electrostatic potential in that middle, with spin–orbit coupling in the valence edge. It and the interface energy are means of the cell's two interfaces. The interface energy is against the bulk semiconductor and the strained contact, whose strain energy is the learned potential's, at the chemical potentials given, which are in the middle of any range that is left free, and against the pure element for any added atoms. That with no reservoir has each cell at the potentials that favour it least, of those that the two crystals allow. A relaxation has settled once its forces are under 0.12 eV/Å and the next step promises under 0.03 eV, or once they are under 0.35 eV/Å and two steps have gained under 0.03 eV.", "check_against_measurements": {"summary": "This method failed its comparison with measurements on such contacts. Against 47 published barriers of cleanly laid contacts on III–V crystals, nearly all pure metals and two on an antimony-covered face, it was 0.30 eV off (root mean square), and 0.19 eV too low on average. The difference between two contacts on one crystal was 0.22 eV off, which is worse than the 0.17 eV of predicting none, though the difference between two semiconductors under one metal did beat that. These compounds, the ordered alloys and interface energies are unchecked. So these values are this method's, and aren't known to be a real contact's.", "properties": {}}, "notes": ["with one cell, the barrier is that of the arrangement found, and another search could give a different one", "every interface is clean and at 0 K; the search lets the outer 3 to 4 Å of each crystal mix, which for a reactive metal can take up most or all of the contact, as that may be only 11 Å thick", "the search is short and can miss the lowest arrangement, and the barriers have no image lowering or band bending", "the k-mesh is shifted to leave out the zone's centre, so states at a band's very edge aren't sampled; a negative barrier means that the Fermi level lies in the band, and its size is rough", "VASP supplied the band edges' small steps from the k-mesh to the true extrema, and the spin–orbit shift"], "caution": "Some of these results are doubtful; see the notes after them.", "electron_barrier_eV": 1.09, "hole_barrier_eV": 1.17, "hse06_band_gap_eV": 2.26, "interface_energy_J_per_m2": 0.71, "interface_energy_with_no_reservoir_J_per_m2": 1.01, "values_are": "means over the cells", "cells_without_a_result": 0, "barrier_standard_error_eV": 0.14, "barrier_standard_error_is": "from the 0.14 eV by which such a contact's cells usually scatter", "chemical_potentials_against_the_elements_eV": {"Al": -0.75, "P": -0.75, "Ta": -0.35, "Ru": -0.35}, "cells": [{"contact_face": "(001)", "contact_strains_percent": [0.4, 0.4], "area_angstrom2": 74.9, "formula": "Al42P42Ru40Ta32", "electron_barrier_eV": 1.09, "hole_barrier_eV": 1.17, "interface_energy_J_per_m2": 0.71, "k_mesh": [4, 4, 1], "largest_force_eV_per_angstrom": 0.111, "relaxation_settled": true, "thickest_mixed_layer_angstrom": 0.0, "contact_atoms": 72, "contact_atoms_over_3.6_angstrom_from_the_semiconductors": 45, "structure_from_the_learned_potential": {"lattice_angstrom": [[3.869, 7.738, 0.0], [-7.738, 3.869, 0.0], [3.25, 2.858, 37.468]], "species": ["Ta", "Ta", "Ta", "Ta", "Ta", "Ta", "Ta", "Ta", "Ru", "Ru", "Ru", "Ru", "Ru", "Ru", "Ru", "Ru", "P", "P", "P", "Al", "Al", "P", "Al", "Al", "Al", "Al", "P", "P", "P", "P", "P", "Al", "Al", "Al", "Al", "Al", "P", "P", "P", "P", "P", "Al", "Al", "Al", "Al", "Al", "P", "P", "P", "P", "P", "Al", "Al", "Al", "Al", "Al", "P", "P", "P", "P", "P", "Al", "Al", "Al", "Al", "Al", "P", "P", "P", "P", "P", "Al", "Al", "Al", "Al", "Al", "P", "P", "P", "P", "P", "Al", "Al", "Al", "Al", "Al", "P", "P", "P", "P", "P", "Al", "Al", "Al", "Al", "Al", "Al", "P", "P", "P", "Ru", "Ru", "Ru", "Ru", "Ru", "Ru", "Ru", "Ru", "Ta", "Ta", "Ta", "Ta", "Ta", "Ta", "Ta", "Ta", "Ru", "Ru", "Ru", "Ru", "Ru", "Ru", "Ru", "Ru", "Ta", "Ta", "Ta", "Ta", "Ta", "Ta", "Ta", "Ta", "Ru", "Ru", "Ru", "Ru", "Ru", "Ru", "Ru", "Ru", "Ta", "Ta", "Ta", "Ta", "Ta", "Ta", "Ta", "Ta", "Ru", "Ru", "Ru", "Ru", "Ru", "Ru", "Ru", "Ru"], "cartesian_positions_angstrom": [[-0.049, 8.432, -13.057], [0.902, 5.64, -13.05], [-1.153, 1.603, -13.108], [-4.073, 10.426, -13.044], [-2.051, 4.567, -13.018], [-5.966, 6.533, -13.009], [-3.053, 7.512, -12.92], [-4.951, 3.607, -12.921], [-0.13, 3.606, -11.529], [-7.023, 4.604, -11.517], [-2.982, 2.618, -11.479], [-1.073, 6.535, -11.402], [-4.028, 5.583, -11.383], [-2.062, 9.399, -11.334], [-4.938, 8.555, -11.33], [1.717, 7.39, -11.2], [0.623, 5.405, -10.255], [-3.88, 10.42, -10.22], [-0.114, 8.62, -10.198], [-2.18, 4.568, -9.925], [-2.974, 7.3, -9.841], [0.051, 2.102, -9.768], [-5.416, 5.751, -9.144], [-2.086, 1.863, -8.86], [-1.849, 9.748, -8.775], [2.227, 5.738, -8.638], [-2.084, 7.735, -7.589], [-1.955, 3.906, -7.61], [-5.71, 3.966, -7.538], [-5.714, 7.593, -7.497], [1.917, 7.72, -7.422], [-0.078, 7.716, -6.179], [-3.825, 3.884, -6.158], [-3.873, 7.736, -6.1], [0.046, 0.018, -6.149], [0.012, 3.858, -6.217], [0.0, 9.673, -4.788], [-3.869, 5.804, -4.788], [-3.869, 9.673, -4.788], [0.0, 1.935, -4.788], [0.0, 5.804, -4.788], [1.935, 5.804, -3.42], [-1.935, 1.935, -3.42], [-1.935, 5.804, -3.42], [-1.935, 9.673, -3.42], [-5.804, 5.804, -3.42], [1.935, 7.738, -2.052], [-1.935, 3.869, -2.052], [-1.935, 7.738, -2.052], [-5.804, 3.869, -2.052], [1.935, 3.869, -2.052], [-3.869, 7.738, -0.684], [0.0, 0.0, -0.684], [0.0, 3.869, -0.684], [0.0, 7.738, -0.684], [-3.869, 3.869, -0.684], [-3.869, 9.673, 0.684], [0.0, 1.935, 0.684], [0.0, 5.804, 0.684], [-3.869, 1.935, 0.684], [-3.869, 5.804, 0.684], [-1.935, 5.804, 2.052], [-1.935, 9.673, 2.052], [-5.804, 5.804, 2.052], [1.935, 5.804, 2.052], [-1.935, 1.935, 2.052], [-1.935, 7.738, 3.42], [-5.804, 3.869, 3.42], [1.935, 3.869, 3.42], [1.935, 7.738, 3.42], [-1.935, 3.869, 3.42], [0.0, 3.869, 4.788], [0.0, 7.738, 4.788], [-3.869, 3.869, 4.788], [-3.869, 7.738, 4.788], [0.0, 0.0, 4.788], [0.063, 5.824, 6.12], [-3.887, 1.936, 6.216], [-3.894, 5.793, 6.152], [-3.852, 9.66, 6.181], [-0.04, 1.932, 6.145], [-1.888, 5.75, 7.41], [-5.857, 5.84, 7.514], [1.961, 5.89, 7.563], [-1.937, 1.92, 7.58], [-1.954, 9.663, 7.62], [-1.736, 3.902, 8.859], [-1.914, 7.555, 8.864], [1.774, 3.95, 8.869], [-5.981, 3.928, 8.915], [2.081, 7.783, 9.0], [-3.844, 4.059, 9.824], [-3.955, 7.759, 9.993], [0.037, 3.918, 10.612], [0.05, 0.541, 10.802], [-1.501, 6.614, 11.055], [1.229, 7.37, 11.145], [-4.641, 5.728, 11.382], [-2.892, 9.428, 11.405], [-3.515, 2.385, 11.403], [-5.514, 3.52, 12.307], [-2.776, 4.57, 12.356], [1.163, 2.516, 12.541], [-3.612, 7.47, 12.569], [0.178, 5.54, 12.601], [-0.772, 8.476, 12.638], [-1.743, 1.637, 12.654], [3.175, 6.536, 12.692], [-0.852, 3.574, 14.123], [2.132, 4.525, 14.067], [0.302, 0.683, 14.162], [-1.771, 6.432, 14.169], [-4.58, 5.381, 14.184], [-3.676, 2.724, 14.271], [1.155, 7.532, 14.224], [-2.579, 9.475, 14.271], [0.216, 5.497, 15.672], [1.179, 2.65, 15.684], [-3.68, 7.464, 15.675], [-2.684, 4.569, 16.044], [-1.69, 1.655, 15.927], [3.097, 6.471, 15.72], [-5.611, 3.604, 16.068], [-0.766, 8.404, 15.947], [-0.481, 3.683, 17.61], [0.206, 0.689, 17.594], [-4.707, 5.806, 17.624], [-3.65, 2.603, 17.576], [1.268, 7.179, 17.611], [2.146, 4.555, 17.656], [-2.965, 9.287, 17.628], [-1.718, 6.494, 17.587], [0.209, 5.523, 19.595], [1.176, 2.612, 19.562], [-3.646, 7.449, 19.607], [-2.682, 4.557, 19.072], [-1.717, 1.643, 19.055], [3.117, 6.489, 19.6], [-5.598, 3.585, 19.086], [-0.759, 8.409, 19.06], [-1.033, 3.506, 21.014], [0.204, 0.676, 21.037], [-4.507, 5.249, 21.017], [-3.65, 2.607, 20.987], [1.086, 7.722, 21.03], [2.156, 4.561, 21.076], [-2.416, 9.463, 21.026], [-1.71, 6.488, 21.074], [0.186, 5.527, 22.713], [1.179, 2.602, 22.571], [-3.615, 7.439, 22.726], [-2.687, 4.547, 22.977], [-1.738, 1.655, 22.937], [3.119, 6.495, 22.737], [-5.582, 3.556, 22.905], [-0.756, 8.412, 22.984]]}, "structure_relaxed_in_r2scan": {"lattice_angstrom": [[3.869, 7.738, 0.0], [-7.738, 3.869, 0.0], [3.272, 2.861, 37.359]], "species": ["Ta", "Ta", "Ta", "Ta", "Ta", "Ta", "Ta", "Ta", "Ru", "Ru", "Ru", "Ru", "Ru", "Ru", "Ru", "Ru", "P", "P", "P", "Al", "Al", "P", "Al", "Al", "Al", "Al", "P", "P", "P", "P", "P", "Al", "Al", "Al", "Al", "Al", "P", "P", "P", "P", "P", "Al", "Al", "Al", "Al", "Al", "P", "P", "P", "P", "P", "Al", "Al", "Al", "Al", "Al", "P", "P", "P", "P", "P", "Al", "Al", "Al", "Al", "Al", "P", "P", "P", "P", "P", "Al", "Al", "Al", "Al", "Al", "P", "P", "P", "P", "P", "Al", "Al", "Al", "Al", "Al", "P", "P", "P", "P", "P", "Al", "Al", "Al", "Al", "Al", "Al", "P", "P", "P", "Ru", "Ru", "Ru", "Ru", "Ru", "Ru", "Ru", "Ru", "Ta", "Ta", "Ta", "Ta", "Ta", "Ta", "Ta", "Ta", "Ru", "Ru", "Ru", "Ru", "Ru", "Ru", "Ru", "Ru", "Ta", "Ta", "Ta", "Ta", "Ta", "Ta", "Ta", "Ta", "Ru", "Ru", "Ru", "Ru", "Ru", "Ru", "Ru", "Ru", "Ta", "Ta", "Ta", "Ta", "Ta", "Ta", "Ta", "Ta", "Ru", "Ru", "Ru", "Ru", "Ru", "Ru", "Ru", "Ru"], "cartesian_positions_angstrom": [[-0.137, 8.411, -13.093], [0.881, 5.545, -13.116], [-1.163, 1.59, -13.118], [-4.092, 10.325, -13.116], [-2.096, 4.556, -13.016], [-5.95, 6.552, -13.072], [-3.136, 7.514, -12.963], [-5.002, 3.608, -12.912], [-0.142, 3.565, -11.538], [-7.061, 4.572, -11.549], [-2.995, 2.573, -11.474], [-1.072, 6.49, -11.422], [-4.045, 5.582, -11.372], [-2.105, 9.372, -11.316], [-4.97, 8.531, -11.246], [1.705, 7.374, -11.35], [0.627, 5.395, -10.297], [-3.933, 10.448, -10.233], [-0.13, 8.55, -10.211], [-2.194, 4.535, -9.921], [-2.945, 7.277, -9.844], [0.103, 2.077, -9.741], [-5.401, 5.807, -9.095], [-2.064, 1.815, -8.924], [-1.876, 9.738, -8.779], [2.176, 5.778, -8.626], [-2.079, 7.729, -7.584], [-1.96, 3.852, -7.625], [-5.712, 3.964, -7.549], [-5.71, 7.632, -7.477], [1.904, 7.739, -7.406], [-0.088, 7.718, -6.172], [-3.823, 3.878, -6.166], [-3.865, 7.742, -6.091], [0.049, 0.018, -6.154], [-0.001, 3.857, -6.222], [0.0, 9.673, -4.788], [-3.869, 5.804, -4.788], [-3.869, 9.673, -4.788], [0.0, 1.935, -4.788], [0.0, 5.804, -4.788], [1.935, 5.804, -3.42], [-1.935, 1.935, -3.42], [-1.935, 5.804, -3.42], [-1.935, 9.673, -3.42], [-5.804, 5.804, -3.42], [1.935, 7.738, -2.052], [-1.935, 3.869, -2.052], [-1.935, 7.738, -2.052], [-5.804, 3.869, -2.052], [1.935, 3.869, -2.052], [-3.869, 7.738, -0.684], [0.0, 0.0, -0.684], [0.0, 3.869, -0.684], [0.0, 7.738, -0.684], [-3.869, 3.869, -0.684], [-3.869, 9.673, 0.684], [0.0, 1.935, 0.684], [0.0, 5.804, 0.684], [-3.869, 1.935, 0.684], [-3.869, 5.804, 0.684], [-1.935, 5.804, 2.052], [-1.935, 9.673, 2.052], [-5.804, 5.804, 2.052], [1.935, 5.804, 2.052], [-1.935, 1.935, 2.052], [-1.935, 7.738, 3.42], [-5.804, 3.869, 3.42], [1.935, 3.869, 3.42], [1.935, 7.738, 3.42], [-1.935, 3.869, 3.42], [0.0, 3.869, 4.788], [0.0, 7.738, 4.788], [-3.869, 3.869, 4.788], [-3.869, 7.738, 4.788], [0.0, 0.0, 4.788], [0.063, 5.827, 6.123], [-3.891, 1.938, 6.209], [-3.896, 5.791, 6.153], [-3.834, 9.664, 6.175], [-0.032, 1.931, 6.145], [-1.893, 5.758, 7.408], [-5.854, 5.834, 7.524], [1.978, 5.907, 7.549], [-1.939, 1.923, 7.568], [-1.947, 9.662, 7.625], [-1.731, 3.903, 8.842], [-1.925, 7.566, 8.866], [1.787, 3.965, 8.852], [-5.963, 3.914, 8.937], [2.097, 7.796, 9.009], [-3.82, 4.049, 9.834], [-3.961, 7.749, 9.998], [0.057, 3.924, 10.571], [0.016, 0.588, 10.773], [-1.523, 6.598, 11.058], [1.194, 7.381, 11.134], [-4.665, 5.711, 11.386], [-2.833, 9.387, 11.453], [-3.503, 2.373, 11.417], [-5.552, 3.532, 12.316], [-2.822, 4.556, 12.417], [1.14, 2.518, 12.527], [-3.63, 7.451, 12.564], [0.143, 5.528, 12.593], [-0.785, 8.478, 12.654], [-1.78, 1.617, 12.715], [3.159, 6.535, 12.648], [-0.835, 3.56, 14.159], [2.118, 4.518, 14.095], [0.28, 0.66, 14.165], [-1.776, 6.429, 14.191], [-4.626, 5.404, 14.229], [-3.728, 2.707, 14.304], [1.164, 7.484, 14.242], [-2.64, 9.463, 14.3], [0.198, 5.493, 15.673], [1.164, 2.608, 15.698], [-3.678, 7.447, 15.672], [-2.69, 4.543, 15.954], [-1.717, 1.64, 15.894], [3.096, 6.476, 15.752], [-5.615, 3.584, 16.062], [-0.769, 8.395, 15.889], [-0.54, 3.67, 17.57], [0.207, 0.679, 17.562], [-4.702, 5.747, 17.589], [-3.678, 2.604, 17.567], [1.222, 7.194, 17.572], [2.14, 4.52, 17.564], [-2.929, 9.274, 17.603], [-1.756, 6.477, 17.534], [0.212, 5.49, 19.472], [1.172, 2.606, 19.485], [-3.672, 7.431, 19.511], [-2.705, 4.523, 19.058], [-1.742, 1.629, 19.023], [3.098, 6.449, 19.498], [-5.629, 3.57, 19.232], [-0.761, 8.403, 19.03], [-0.99, 3.546, 20.953], [0.088, 0.703, 20.933], [-4.474, 5.348, 20.919], [-3.591, 2.543, 20.949], [1.046, 7.617, 20.972], [2.119, 4.549, 21.001], [-2.492, 9.317, 20.942], [-1.691, 6.443, 21.03], [0.2, 5.495, 22.685], [1.165, 2.58, 22.554], [-3.643, 7.42, 22.663], [-2.684, 4.54, 22.856], [-1.76, 1.626, 22.835], [3.103, 6.471, 22.644], [-5.613, 3.549, 22.536], [-0.762, 8.376, 22.869]]}}], "notes_on_the_results": {"notes": ["the search could add or remove atoms at the chemical potentials given, as if from a reservoir, and the interface energy includes what that gained; had the two crystals been their only source, with pure elements left over, the same cells would give 1.01 J/m², or less if those elements reacted in turn", "the learned potential has this contact's own cell up to 4% from r²SCAN's, so its choice of cells, and the strain energy that the interface energy rests on, are less sure"]}, "run_times": ["structure search with the learned potential PET-MAD, 4 runs (156 to 198 atoms): 779 to 1,253 s each on 16 vCPUs (AMD EPYC).", "r²SCAN relaxation in our DFT code (156 atoms): 238 s on 16 vCPUs (AMD EPYC).", "r²SCAN single point in our DFT code (156 atoms): 1,019 s on 16 vCPUs (AMD EPYC)."]}